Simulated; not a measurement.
{"formula": "MgIn2S4", "space_group": "Fd-3m", "property": "point defect", "of": {"defect": "Sn on In's site"}, "method": {"name": "HSE06 supercell at one k-point, with the atoms held where r²SCAN left them after a search in PBEsol, and corrected for its size", "program": "VASP 6.6.1, with our DFT code for the band gap and the permittivities, and pydefect 0.10.1 for the correction"}, "notes": ["Charges from +1 to −1 were calculated, in a supercell of 56 atoms whose images lie 10.8 Å apart. There, at one mean-value k-point, away from Γ, VASP relaxed ten defect structures with PBEsol, and then, with r²SCAN, the best at each charge that the defect held. A relaxation stops, often at its first step in the second functional, once it is predicted to gain under 4 meV more in the first or 8 meV in the second, and that gain is counted. One that runs out of steps may have up to 50 meV left. The size correction (after Kumagai and Oba) uses a static permittivity of 11.4.", "Only the nearest neighbours are listed, so longer bonds may be left out.", "The remaining notes are on the crystal's structure and ground state.", "The gap in r²SCAN is typically 20 to 30% too narrow, by our tests."], "caution": "Some of these results are doubtful; see the notes after them.", "values": {"host_band_gap_eV": 2.75, "stable_charges": [1, 0, -1], "transition_levels": [{"charges": "+1/0", "above_valence_band_eV": 2.17, "below_conduction_band_eV": 0.58}, {"charges": "0/-1", "above_valence_band_eV": 2.21, "below_conduction_band_eV": 0.54}]}, "structure": {"origin_choice": 2, "cell": {"a": 10.8}, "sites": [["Mg", "8a", 0.125, 0.125, 0.125], ["In", "16d", 0.5, 0.5, 0.5], ["S", "32e", 0.257, 0.257, 0.257]], "relaxed_in": "r²SCAN", "starting_structure": "a calculated one from the Materials Project"}, "ground_state": {"method": "r²SCAN", "program": "our DFT code", "energy_above_hull_meV_per_atom": 0, "magnetic_order": "none"}, "notes_on_the_results": {"notes": ["VASP then ran HSE06 on four of the defect's structures and on the perfect cell, with the atoms held. Those are the states that were stable in r²SCAN or might become so, and the hybrid hasn't tested any other charge. The valence-band top is the perfect cell's highest level, moved by r²SCAN's step from its k-point to the true top, and the gap of 2.7 eV is HSE06's by our DFT code.", "As the Fermi level rises through the gap, the defect's charge goes from +1 to 0, then −1. (+1/0) lies 2.17 eV above the valence-band top and 0.58 eV below the conduction-band bottom. (0/−1) lies 2.21 eV above the valence-band top and 0.54 eV below the conduction-band bottom.", "Counting from the valence-band top, the study from r²SCAN's energies, in the same gap, has (+1/0) at 1.90 eV; (0/−1) unsettled at 2.50 eV. That study's energy at a charge of 0 isn't plain r²SCAN's, whose self-interaction tends to spread a carrier. The trapped electron's energy is taken from its orbital, as calculated in the same structure without that carrier. Not all of that study's levels are settled.", "At a charge of +1, it has 6 S at 2.57 Å, where In had 6 S at 2.63 Å. At a charge of 0, with one unpaired electron and 40% of the atoms' spin on one Sn, it has 6 S at 2.69 Å, where In had 6 S at 2.63 Å. At a charge of −1, it has 6 S at 2.81 Å, where In had 6 S at 2.63 Å.", "With self-interaction taken out, the study in r²SCAN traps an electron 0.85 eV from the conduction-band bottom, at a charge of 0. Methods can differ by half an eV or more on such a carrier, even on one structure.", "The charge 0 is stable by only 0.02 eV, which is within this method's error, so it may not be stable at all. HSE06 often makes so wide a gap too narrow, by a few tenths of an eV or, in the widest, by over 2 eV, so levels may lie further from one edge or both than is given, and one just inside the true gap may be missed.", "The remaining notes are on the crystal's structure and ground state.", "Only estimates put some other structures of this formula higher, so one may still be lower. They rest partly on a stored DFT result in our DFT code's r²SCAN+rVV10, shifted by a fit to the scale of our DFT code's r²SCAN, and partly on a structure that a learned potential relaxed, and DFT didn't."], "on_the_method": {"known_error": "Twenty donors' levels were 0.13 eV from measured ones on average, but the eight deeper than 0.1 eV were 0.3 off and the worst 1.2."}}, "run_times": {"this_property": ["Our DFT code, r²SCAN single point (14 atoms, 3×3×3 k-mesh): 3 s on 4 vCPUs (Intel Xeon 6975P-C).", "Our DFT code, HSE06 single point with band energies (14 atoms, 3×3×3 k-mesh, bands at 1 k-point): 76 s on 16 vCPUs (AMD EPYC).", "Our DFT code, r²SCAN single point with band energies (14 atoms, 4×4×4 k-mesh, bands at 4 k-points): 6 s on 4 vCPUs (AMD EPYC).", "Our DFT code, r²SCAN DFPT Γ-point phonons, permittivity and Born charges with their ground state (14 atoms, 4×4×4 k-mesh, further k-points of its own for the field's response): 32 s on 16 vCPUs (AMD EPYC).", "pydefect, finite-size charge corrections, 15 runs: 2 to 4 s each on 4 vCPUs, summing to 33 s.", "Its runs, timed or not, include those on the perfect crystal, and the semilocal search for the defect's structures."]}}